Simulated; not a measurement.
{"formula": "In2SeS2", "space_group": "P-3m1", "property": "refractive index and optical absorption", "method": {"name": "r²SCAN+rVV10 by independent particles, moved to HSE06's gap, without excitons, local fields, phonons or spin–orbit coupling", "program": "dft", "known_error": "In our tests on 54 crystals with direct gaps over 1.2 eV, it missed the refractive index measured below the gap by 3% on average, while Abbe numbers were about a quarter too high, and absorption near the edge was often only half the measured."}, "notes": ["Local fields would lower the index and the absorption most for light polarised perpendicular to its layers. In our tests on four layered semiconductors, that index less the one within the layers was 0.2 to 0.6 too high, so a large birefringence may be half the real one, and a small one many times too small or of the wrong sign.", "The onsets share the error of HSE06's gap. In our tests on 150 semiconductors to which it gave 1 to 4 eV, HSE06 missed the measured gap by 0.3 eV on average, and was up to about 1 eV too narrow in ionic ones."], "caution": "Some of these results are doubtful; see the notes after them.", "structure": {"cell": {"a": 3.854, "c": 9.186}, "sites": [["In", "2d", "1/3", "2/3", 0.2049], ["Se", "1a", 0, 0, 0], ["S", "2d", "1/3", "2/3", 0.6649]], "relaxed_in": "r²SCAN+rVV10", "starting_structure": "a calculated one from the Alexandria database"}, "values": {"refractive_index_at_long_wavelengths": 2.86, "electronic_permittivity": 8.15, "refractive_index_at_589_nm": 3.0, "refractive_index_at_589_nm_by_polarisation": {"across c": 2.94, "along c": 3.11}, "birefringence_at_long_wavelengths": 0.088, "birefringence_at_589_nm": 0.171, "abbe_number": null, "onset_of_direct_absorption_at_1_per_μm_eV": 1.49, "onset_above_band_gap_eV": 0.44, "onset_of_direct_absorption_at_10_per_μm_eV": 2.85, "direct_absorption_at_589_nm_per_μm": 5.5, "efficiency_of_an_ideal_solar_cell_0.5_μm_thick_by_direct_absorption_percent": 20.0}, "ground_state": {"method": "r²SCAN+rVV10", "program": "dft", "energy_above_hull_meV_per_atom": 35, "magnetic_order": "none"}, "notes_on_the_results": {"notes": ["Every transition is moved up by 0.37 eV, which makes the least direct gap 1.48 eV, as in HSE06. The band gap in HSE06 is 1.05 eV, and without phonons nothing is absorbed between the two.", "The transition across r²SCAN+rVV10's least direct gap, at M, is weak: its Kane energy 2|p|²/m is 0.94 eV, as a mean over polarisations (1.4 across c and 0.00 along c). The first transition at that point whose mean Kane energy is 1 eV or more lies 1.54 eV higher.", "Some polarisation reaches 1 per μm at 1.48 eV, and at 1.64 eV all of them do, a spread of 0.15 eV. By axis, it is first reached at 1.48 eV across c and 1.64 eV along c.", "Up to 8 eV, the mean ε₂, smoothed, has peaks of 2.1 at 1.9 eV, 10 at 4.0 eV and 13 at 5.6 eV.", "Light of 589 nm lies above the direct gap, so the index there is the real part of a complex one, which we haven't tested and which can change fast with the wavelength. The mean index rises by 0.1284 from 656 to 486 nm, for an Abbe number of 15.6, which doesn't count, since the crystal absorbs at or near those wavelengths.", "Sunlight (AM1.5G) offers 45.5 mA/cm² above the band gap of 1.05 eV, of which a film 500 nm thick on a mirror, with no reflection at its front, absorbs 28.9 by direct transitions. With only the radiative loss of a perfect absorber with that gap, a film's efficiency would be 20.0%. With so indirect a gap a real film also absorbs with a phonon's help, as silicon does, and could be far more efficient.", "The remaining notes are on the crystal's structure and ground state.", "The crystal's relaxation moved far from the starting structure.", "The crystal's relaxation began in space group C2/m with 10 atoms in the primitive cell, and ended within 0.03 Å of the higher symmetry of space group P-3m1.", "At its size, the gap in r²SCAN+rVV10 is typically 20 to 40% too narrow, by our tests, and can be under half the real one."]}, "run_times": {"this_property": ["HSE06 single point with band energies (5 atoms, 144 k-points, bands at 5 k-points): 14 s on 16 vCPUs (AMD EPYC).", "r²SCAN+rVV10 single point with independent-particle optics, 2 runs (5 atoms, 243 k-points): 8 s (1 k-point for the optics, 9 empty bands) and 2.7 min (23 empty bands) on 4 vCPUs (AMD EPYC).", "Together these used 15 vCPU-minutes."]}}